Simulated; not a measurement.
{"formula": "Th4PdPt3", "space_group": "Pmm2", "property": "orbital make-up of the electronic states", "method": {"name": "r²SCAN, with Löwdin's projections of the states", "program": "our DFT code", "known_error": "In our tests on 61 crystals, our DFT code and VASP agreed within 0.05 eV on a centre and 1 point on a share nine times in ten, but another choice of orbitals often changes a share by 10 to 60% of itself, and typically moves a centre by 0.1 eV, or by 0.3 for an early metal's d and 0.7 for a metal's p."}, "notes": ["Our DFT code projects the states on free atoms' orbitals, made orthogonal by Löwdin's method, and our own script averages over energy, so counts and shares are approximate.", "A shell's centre is the mean energy of the middle 80% of its filled states, over all its element's atoms, and its marks are the means around their 10% and 90% points. Its count includes its share of the bonds, so a formally empty shell has one too.", "Energies are from the Fermi level, and states are counted down to −12 eV, or −17 for Th 6d. A shell may have gaps between its marks, so its centre is a mean and needn't be a level. Weight in a distant band can pull a mark far out, and the centre too.", "Densities of states are of both spins, and are converged to about 5%, except beside narrow peaks and in dips. Those at the Fermi level are averaged over about 0.1 eV, so beside a steep edge they take in its tail.", "The rest of the states lies in shells that aren't named, such as most elements' outer s, or in no orbital, as between the atoms. Most metals' empty p shells aren't projected on, so their neighbours' counts and shares take in part of that weight.", "The d shell of Th is wide enough to take in part of the neighbours' states, so its weight in the filled states and at the Fermi level can be too high.", "The f shell of Th is empty in the free atom, so its count is mixed in from other states, and its weight in the filled states and at the Fermi level depends much on the projection.", "These states are calculated without spin–orbit coupling, which would split Pt 5d, Th 5f and Th 6d."], "structure": {"cell": {"a": 3.926, "b": 4.46, "c": 11.274}, "sites": [["Th", "1a", 0, 0, 0], ["Th", "1b", 0, 0.5, 0.2703], ["Th", "1c", 0.5, 0, 0.497], ["Th", "1d", 0.5, 0.5, 0.7695], ["Pd", "1a", 0, 0, 0.7259], ["Pt", "1b", 0, 0.5, 0.5395], ["Pt", "1c", 0.5, 0, 0.2298], ["Pt", "1d", 0.5, 0.5, 0.0364]], "relaxed_in": "r²SCAN", "starting_structure": "a calculated one from the Alexandria database"}, "values": {"filled_shells": {"Th 6d": {"electrons_per_atom": 2.7, "centre_eV": -2.79, "lower_mark_eV": -5.2, "upper_mark_eV": -0.4}, "Th 5f": {"electrons_per_atom": 0.5, "centre_eV": -2.48, "lower_mark_eV": -4.7, "upper_mark_eV": -0.3}, "Pd 4d": {"electrons_per_atom": 9.1, "centre_eV": -3.95, "lower_mark_eV": -4.8, "upper_mark_eV": -3.1}, "Pt 5d": {"electrons_per_atom": 8.7, "centre_eV": -4.06, "lower_mark_eV": -5.0, "upper_mark_eV": -3.1}}, "states_at_the_fermi_level_per_eV_per_atom": 0.61, "mean_states_per_eV_per_atom_in_ranges_from_the_fermi_level": {"−1.5 to 0 eV": 0.58, "−0.3 to 0 eV": 0.67, "0 to 0.3 eV": 0.62, "0 to 1.5 eV": 1.21}, "shares_at_the_fermi_level_percent": {"Th 6d": 54, "Th 5f": 17, "Pt 5d": 6, "Pd 4d": 2, "the rest": 21}, "states_at_the_fermi_level_per_eV_per_atom_of_its_element": {"Th 6d": 0.65, "Th 5f": 0.2, "Pd 4d": 0.099, "Pt 5d": 0.1}}, "ground_state": {"method": "r²SCAN", "program": "our DFT code", "energy_above_hull_meV_per_atom": 0, "magnetic_order": "none"}, "notes_on_the_results": {"notes": ["Within 1.5 eV of the Fermi level the density of states, per eV and atom and averaged over about 0.1 eV, is highest (1.89) at +1.05 eV. Within 1.5 eV of the Fermi level it is lowest (0.34) at the lower end of that range."]}, "run_times": {"this_property": ["Our DFT code, r²SCAN single point with density of states (8 atoms, 288 k-points, 1,530-point k-mesh for the density of states): 52 s on 16 vCPUs (AMD EPYC)."]}}